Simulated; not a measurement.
{"material": "Ba₀.₅Sr₀.₅Zr₀.₇₅Ti₀.₂₅O₃/PbZr₀.₅Sn₀.₅O₃ on Ba₀.₅Sr₀.₅Zr₀.₇₅Ti₀.₂₅O₃(001)", "family": "junctions of perovskite oxides", "design": {"substrate": "Ba0.5Sr0.5Zr0.75Ti0.25O3", "face": "001", "first": "Ba0.5Sr0.5Zr0.75Ti0.25O3", "second": "PbZr0.5Sn0.5O3"}, "junction": "Ba₀.₅Sr₀.₅Zr₀.₇₅Ti₀.₂₅O₃/PbZr₀.₅Sn₀.₅O₃ on Ba₀.₅Sr₀.₅Zr₀.₇₅Ti₀.₂₅O₃(001)", "structure": "perovskite", "substrate": "Ba₀.₅Sr₀.₅Zr₀.₇₅Ti₀.₂₅O₃", "face": "(001)", "method": {"program": "dft", "version": "0.2.0 for most permittivities and relaxations of superlattices", "settings": "PAW at 520 eV. Each layer is relaxed in r²SCAN as a strained bulk crystal. Its band edges are those of a dielectric-dependent hybrid, which is PBE0 with its share of exact exchange set once to the inverse of the layer's electronic permittivity in r²SCAN. r²SCAN adds the shifts from a finer k-mesh and from spin–orbit coupling. The potentials at the atoms of an r²SCAN superlattice line up the two layers, whose middles are held while the interfaces relax, and the barriers are the mean of its two interfaces'."}, "check_against_measurements": {"summary": "The barrier for holes was compared with five measured junctions (Schafranek et al., 2011; Treske et al., 2015; Baniecki et al., 2017; Kim et al., 2019; Hoffmann et al., 2026), which are too few for a verdict. Two of the five are photoemission values that their authors think 0.3 and 0.4 eV too small, and two more junctions were left out since laboratories disagree. Its mean error was 0.58 eV in a value, more than the measured values' mean size of 0.34 eV, and 0.43 eV in a change between two junctions, which beats predicting no change (0.73 eV) only through one of the five. Two barriers calculated as 1.1 eV were measured as 0.16 and 0.30 eV, and one calculated as −0.54 eV as 0.15 eV. HSE06, which hadn't been chosen beforehand, did better on the same five, with 0.37 eV in a value and 0.16 eV in a change. The barrier for electrons did worse than predicting no change, with a mean error of 1.2 eV on six junctions, whose values were derived from valence offsets and gaps, or from tunnelling fits that their authors call underestimates (Kim et al., 2017 and 2019; Cho et al., 2021). Alloys and the gaps are unchecked.", "properties": {"barrier for holes": {"bar": "missed, with too few cases, an error in a change of 0.43 eV, against a bar of 0.35 and 0.73 for predicting no change, and an error in a value of 0.58 eV, against a bar of 0.17", "least_change_taken_as_resolved": "0.75 eV"}}, "failed": {"barrier for electrons": "an error in a change of 0.83 eV, against a bar of 0.13 and 0.27 for predicting no change"}}, "warnings": "An alloy is one small ordered cell, the interfaces are undoped, and the atoms don't vibrate. Whether a layer could be grown, or would relax its strain, separate or take another structure, is untested. Each bulk layer keeps a centre of inversion, so a ferroelectric is calculated unpolarised. The superlattice's free planes can polarise. In five junctions with a titanate, barring their moves in the plane changed the r²SCAN line-up by up to 0.05 eV. Relaxed in the DFT code's r²SCAN, eleven alloys' lattice constants lay from 0.1% below to 0.8% above the interpolated ones, so an alloy's strains can be out by that much. Two B cations in equal amounts are in rock-salt order, whose gap may be far from a random alloy's. The layers share an AO plane at one interface and a BO₂ plane at the other, and the barriers are the mean of the two. Those planes leave no charge even where the cations' valences differ, so any electron gas is left out.", "definitions": "The barrier for electrons is the second layer's conduction edge less the first's, and that for holes is the first's valence edge less the second's. Of the four methods, the last is the result, and the only one that the check against measurements speaks of. The substrate only sets the lattice in the plane. Strain is positive under tension, against a lattice that in an alloy is interpolated linearly between calculated ones.", "barriers_from_the_first_layer_into_the_second_eV": {"r²SCAN": {"electrons": 0.618, "holes": -0.474}, "HSE06": {"electrons": 0.385, "holes": -0.702}, "dielectric-dependent hybrid": {"electrons": 0.284, "holes": -0.871}, "that hybrid with spin–orbit coupling": {"electrons": -0.033, "holes": -0.861}}, "calculated_alignment": "between straddling and staggered, as one barrier is under 0.1 eV", "layers": [{"material": "Ba₀.₅Sr₀.₅Zr₀.₇₅Ti₀.₂₅O₃", "is_an_ordered_model_of_an_alloy": true, "strains_along_the_cell_vectors_in_the_plane_percent": [0.0, 0.0], "principal_strains_in_the_plane_percent": [0.0, 0.0], "strain_along_the_growth_percent": 0.4, "mean_bonds_A": {"Zr–O": 2.096, "Ti–O": 1.995}, "mean_B_O_B_angles_degrees": {"in the plane": 166.8, "across the plane": 168.9}, "electronic_permittivity_r2scan": 4.67, "share_of_exact_exchange": 0.214, "orbitals_of_the_edges_r2scan": {"valence": {"O 2p": 0.997}, "conduction": {"O 2p": 0.015, "Zr 4d": 0.278, "Ti 3d": 0.703}}, "gap_eV": {"r²SCAN": 2.944, "HSE06": 4.031, "dielectric-dependent hybrid": 4.446, "that hybrid with spin–orbit coupling": 4.444}, "structure_before_relaxing_A": {"symbols": ["O", "O", "O", "O", "O", "O", "O", "O", "O", "O", "O", "O", "Zr", "Zr", "Zr", "Ti", "Ba", "Sr", "Ba", "Sr"], "cell": [[5.806, 0.0, 0.0], [0.0, 5.806, 0.0], [0.0, 0.0, 8.211]], "positions": [[1.30635, 1.59665, -0.205273], [4.20935, 1.30635, 0.205273], [1.59665, 4.49965, -0.205273], [4.49965, 4.20935, 0.205273], [0.290303, 0.0, 2.05275], [2.612697, 2.903, 2.05275], [1.30635, 1.59665, 4.310773], [4.20935, 1.30635, 3.900227], [1.59665, 4.49965, 4.310773], [4.49965, 4.20935, 3.900227], [-0.290303, 0.0, 6.15825], [3.193303, 2.903, 6.15825], [0.0, 0.0, 0.0], [2.903, 2.903, 0.0], [0.0, 0.0, 4.1055], [2.903, 2.903, 4.1055], [2.903, 0.0, 2.05275], [0.0, 2.903, 2.05275], [2.903, 0.0, 6.15825], [0.0, 2.903, 6.15825]]}, "structure_after_relaxing_A": {"symbols": ["O", "O", "O", "O", "O", "O", "O", "O", "O", "O", "O", "O", "Zr", "Zr", "Zr", "Ti", "Ba", "Sr", "Ba", "Sr"], "cell": [[5.806, 0.0, 0.0], [0.0, 5.806, 0.0], [0.00878, -0.00999, 8.244215]], "positions": [[1.210872, 1.695105, 8.041531], [4.128143, 1.229461, -0.026988], [1.686637, 4.566548, 8.271203], [4.603908, 4.100904, 0.202684], [0.09817, 0.197223, 2.071925], [2.769904, 2.783359, 2.138167], [1.493068, 1.494663, 4.288597], [4.356858, 1.530222, 4.145703], [1.457922, 4.265788, 4.098511], [4.321712, 4.301346, 3.955618], [5.716609, -0.207214, 6.17229], [3.044876, 3.01265, 6.106048], [-0.0, -0.0, -0.0], [2.903, 2.903, -0.0], [0.00439, -0.004995, 4.122107], [2.90739, 2.898005, 4.122107], [2.923892, -0.017256, 2.118897], [0.039646, 2.865342, 2.142896], [2.890888, 0.007265, 6.125318], [-0.030867, 2.930667, 6.101319]]}}, {"material": "PbZr₀.₅Sn₀.₅O₃", "is_an_ordered_model_of_an_alloy": true, "strains_along_the_cell_vectors_in_the_plane_percent": [0.07, 0.07], "principal_strains_in_the_plane_percent": [0.07, 0.07], "strain_along_the_growth_percent": -0.26, "mean_bonds_A": {"Zr–O": 2.098, "Sn–O": 2.067}, "mean_B_O_B_angles_degrees": {"in the plane": 160.2, "across the plane": 159.4}, "electronic_permittivity_r2scan": 5.7, "share_of_exact_exchange": 0.175, "orbitals_of_the_edges_r2scan": {"valence": {"O 2p": 0.75, "Pb 6s": 0.238}, "conduction": {"O 2s": 0.192, "O 2p": 0.073, "Zr 5s": 0.01, "Zr 4d": 0.083, "Sn 5s": 0.032, "Pb 6p": 0.605}}, "gap_eV": {"r²SCAN": 3.089, "HSE06": 3.713, "dielectric-dependent hybrid": 3.859, "that hybrid with spin–orbit coupling": 3.55}, "structure_before_relaxing_A": {"symbols": ["O", "O", "O", "O", "O", "O", "O", "O", "O", "O", "O", "O", "Zr", "Sn", "Sn", "Zr", "Pb", "Pb", "Pb", "Pb"], "cell": [[5.806, 0.0, 0.0], [0.0, 5.806, 0.0], [0.0, 0.0, 8.202607]], "positions": [[1.30635, 1.59665, -0.205047], [4.20935, 1.30635, 0.205047], [1.59665, 4.49965, -0.205047], [4.49965, 4.20935, 0.205047], [0.290326, 0.0, 2.050652], [2.612674, 2.903, 2.050652], [1.30635, 1.59665, 4.306351], [4.20935, 1.30635, 3.896257], [1.59665, 4.49965, 4.306351], [4.49965, 4.20935, 3.896257], [-0.290326, 0.0, 6.151956], [3.193326, 2.903, 6.151956], [0.0, 0.0, 0.0], [2.903, 2.903, 0.0], [0.0, 0.0, 4.101304], [2.903, 2.903, 4.101304], [2.903, 0.0, 2.050652], [0.0, 2.903, 2.050652], [2.903, 0.0, 6.151956], [0.0, 2.903, 6.151956]]}, "structure_after_relaxing_A": {"symbols": ["O", "O", "O", "O", "O", "O", "O", "O", "O", "O", "O", "O", "Zr", "Sn", "Sn", "Zr", "Pb", "Pb", "Pb", "Pb"], "cell": [[5.806, 0.0, 0.0], [0.0, 5.806, 0.0], [-0.005552, 0.0, 8.184714]], "positions": [[1.30829, 1.609831, 7.892491], [4.187664, 1.30904, 0.282235], [1.612784, 4.49696, 7.902479], [4.492158, 4.196169, 0.292222], [0.368746, 0.031391, 2.06089], [2.531478, 2.934391, 2.031467], [1.281888, 1.59396, 4.374592], [4.214066, 1.293169, 3.800135], [1.586382, 4.512831, 4.384579], [4.51856, 4.21204, 3.810122], [5.431702, -0.031391, 6.123824], [3.26897, 2.871609, 6.153247], [0.0, -0.0, -0.0], [2.903, 2.903, -0.0], [-0.002776, -0.0, 4.092357], [2.900224, 2.903, 4.092357], [2.948489, -0.061228, 2.039814], [-0.048265, 2.841772, 2.052543], [2.851959, 0.061228, 6.1449], [0.042713, 2.964228, 6.132171]]}}], "superlattice": {"thicknesses_A": {"Ba₀.₅Sr₀.₅Zr₀.₇₅Ti₀.₂₅O₃": 22.7, "PbZr₀.₅Sn₀.₅O₃": 26.6}, "atoms_held": [1, 3, 6, 8, 11, 14, 17, 20, 23, 26, 29, 31, 34, 36, 39, 42, 45, 48, 51, 53, 56, 59, 63, 66, 70, 73, 76, 79, 82, 85, 89, 92, 95, 98, 102, 105, 108, 111, 115, 118], "structure_before_relaxing_A": {"symbols": ["O", "O", "O", "O", "O", "O", "O", "O", "O", "O", "O", "O", "O", "O", "O", "O", "O", "O", "O", "O", "O", "O", "O", "O", "O", "O", "O", "O", "O", "O", "O", "O", "O", "Zr", "Zr", "Zr", "Zr", "Zr", "Zr", "Zr", "Zr", "Ti", "Ti", "Ti", "Ba", "Ba", "Ba", "Sr", "Sr", "Sr", "Ba", "Ba", "Sr", "Sr", "Sr", "O", "O", "O", "O", "O", "O", "O", "O", "O", "O", "O", "O", "O", "O", "O", "O", "O", "O", "O", "O", "O", "O", "O", "O", "O", "O", "O", "O", "O", "O", "O", "O", "O", "O", "O", "O", "O", "O", "O", "Zr", "Zr", "Zr", "Sn", "Sn", "Sn", "Sn", "Sn", "Sn", "Sn", "Zr", "Zr", "Zr", "Pb", "Pb", "Pb", "Pb", "Pb", "Pb", "Pb", "Pb", "Pb", "Pb", "Pb", "Pb", "Pb"], "cell": [[5.806, 0.0, 0.0], [0.0, 5.806, 0.0], [0.006101, -0.027472, 49.271912]], "positions": [[1.208193, 1.677623, 49.069228], [1.210872, 1.695105, 8.041531], [1.219652, 1.685115, 16.285746], [4.136923, 1.219471, 8.217227], [4.145703, 1.209481, 16.461442], [1.677857, 4.576538, 0.026988], [1.686637, 4.566548, 8.271203], [1.695417, 4.556558, 16.515418], [4.612688, 4.090914, 8.446899], [4.621468, 4.080924, 16.691114], [0.09817, 0.197223, 2.071925], [0.10695, 0.187233, 10.31614], [0.11573, 0.177243, 18.560355], [2.769904, 2.783359, 2.138167], [2.778684, 2.773369, 10.382382], [2.787464, 2.763379, 18.626597], [1.493068, 1.494663, 4.288597], [1.501848, 1.484673, 12.532812], [1.510628, 1.474683, 20.777027], [4.356858, 1.530222, 4.145703], [4.365638, 1.520232, 12.389918], [4.374418, 1.510242, 20.634133], [1.457922, 4.265788, 4.098511], [1.466702, 4.255798, 12.342726], [1.475482, 4.245808, 20.586941], [4.321712, 4.301346, 3.955618], [4.330492, 4.291356, 12.199833], [4.339272, 4.281366, 20.444048], [5.716609, 5.598786, 6.17229], [5.725389, 5.588796, 14.416505], [3.044876, 3.01265, 6.106048], [3.053656, 3.00266, 14.350263], [3.062436, 2.99267, 22.594478], [0.0, 0.0, 0.0], [0.00878, 5.79601, 8.244215], [0.01756, 5.78602, 16.48843], [2.91178, 2.89301, 8.244215], [2.92056, 2.88302, 16.48843], [0.00439, 5.801005, 4.122107], [0.01317, 5.791015, 12.366322], [0.02195, 5.781025, 20.610537], [2.90739, 2.898005, 4.122107], [2.91617, 2.888015, 12.366322], [2.92495, 2.878025, 20.610537], [2.923892, 5.788744, 2.118897], [2.932672, 5.778754, 10.363112], [2.941452, 5.768764, 18.607327], [0.039646, 2.865342, 2.142896], [0.048426, 2.855352, 10.387111], [0.057206, 2.845362, 18.631326], [2.890888, 0.007265, 6.125318], [2.899668, -0.002725, 14.369533], [5.775133, 2.930667, 6.101319], [5.783913, 2.920677, 14.345534], [5.792693, 2.910687, 22.589749], [1.336599, 1.582358, 24.425547], [1.331047, 1.582358, 32.610261], [1.325495, 1.582358, 40.794975], [4.210421, 1.281568, 25.000005], [4.204869, 1.281568, 33.184719], [4.199317, 1.281568, 41.369433], [4.187664, 1.30904, 0.282235], [1.641093, 4.469488, 24.435535], [1.635541, 4.469488, 32.620249], [1.629989, 4.469488, 40.804963], [4.514915, 4.168697, 25.009992], [4.509363, 4.168697, 33.194706], [4.503811, 4.168697, 41.37942], [4.492158, 4.196169, 0.292222], [0.391503, 0.003919, 26.77866], [0.385951, 0.003919, 34.963374], [0.380399, 0.003919, 43.148088], [2.554235, 2.906918, 26.749237], [2.548683, 2.906918, 34.933951], [2.543131, 2.906918, 43.118665], [1.304645, 1.566488, 29.092362], [1.299093, 1.566488, 37.277076], [1.293541, 1.566488, 45.46179], [4.236823, 1.265696, 28.517905], [4.231271, 1.265696, 36.702619], [4.225719, 1.265696, 44.887333], [1.609139, 4.485358, 29.102349], [1.603587, 4.485358, 37.287063], [1.598035, 4.485358, 45.471777], [4.541317, 4.184568, 28.527892], [4.535765, 4.184568, 36.712606], [4.530213, 4.184568, 44.89732], [5.460011, 5.747136, 22.65688], [5.454459, 5.747136, 30.841594], [5.448907, 5.747137, 39.026308], [5.443355, 5.747137, 47.211022], [3.291727, 2.844136, 30.871017], [3.286175, 2.844136, 39.055731], [3.280623, 2.844136, 47.240445], [0.022757, 5.778528, 24.71777], [0.017205, 5.778528, 32.902484], [0.011653, 5.778528, 41.087198], [2.925757, 2.875527, 24.71777], [2.920205, 2.875528, 32.902484], [2.914653, 2.875527, 41.087198], [2.903, 2.903, 0.0], [0.019981, 5.778528, 28.810127], [0.014429, 5.778528, 36.994841], [0.008877, 5.778528, 45.179555], [2.922981, 2.875528, 28.810127], [2.917429, 2.875528, 36.994841], [2.911877, 2.875528, 45.179555], [2.971246, 5.7173, 26.757584], [2.965694, 5.7173, 34.942298], [2.960142, 5.7173, 43.127012], [5.780492, 2.8143, 26.770313], [5.77494, 2.8143, 34.955027], [5.769388, 2.8143, 43.139741], [2.880268, 0.033756, 22.677956], [2.874716, 0.033756, 30.86267], [2.869164, 0.033756, 39.047384], [2.863612, 0.033756, 47.232098], [0.06547, 2.936756, 30.849941], [0.059918, 2.936756, 39.034655], [0.054366, 2.936756, 47.219369]]}, "structure_after_relaxing_A": {"symbols": ["O", "O", "O", "O", "O", "O", "O", "O", "O", "O", "O", "O", "O", "O", "O", "O", "O", "O", "O", "O", "O", "O", "O", "O", "O", "O", "O", "O", "O", "O", "O", "O", "O", "Zr", "Zr", "Zr", "Zr", "Zr", "Zr", "Zr", "Zr", "Ti", "Ti", "Ti", "Ba", "Ba", "Ba", "Sr", "Sr", "Sr", "Ba", "Ba", "Sr", "Sr", "Sr", "O", "O", "O", "O", "O", "O", "O", "O", "O", "O", "O", "O", "O", "O", "O", "O", "O", "O", "O", "O", "O", "O", "O", "O", "O", "O", "O", "O", "O", "O", "O", "O", "O", "O", "O", "O", "O", "O", "O", "Zr", "Zr", "Zr", "Sn", "Sn", "Sn", "Sn", "Sn", "Sn", "Sn", "Zr", "Zr", "Zr", "Pb", "Pb", "Pb", "Pb", "Pb", "Pb", "Pb", "Pb", "Pb", "Pb", "Pb", "Pb", "Pb"], "cell": [[5.806, 0.0, 0.0], [0.0, 5.806, 0.0], [0.006101, -0.027472, 49.271912]], "positions": [[1.330759, 1.610477, 49.111624], [1.210872, 1.695105, 8.041531], [1.220096, 1.686757, 16.268163], [4.136923, 1.219471, 8.217227], [4.154277, 1.22572, 16.494311], [1.646998, 4.512342, -0.119396], [1.686637, 4.566548, 8.271203], [1.692559, 4.557612, 16.494873], [4.612688, 4.090914, 8.446899], [4.60713, 4.094559, 16.704519], [0.189088, 0.112597, 2.069371], [0.10695, 0.187233, 10.31614], [0.171019, 0.180348, 18.567457], [2.680966, 2.845682, 2.143124], [2.778684, 2.773369, 10.382382], [2.727147, 2.805164, 18.636162], [1.484277, 1.497625, 4.294063], [1.501848, 1.484673, 12.532812], [1.495066, 1.56693, 20.79531], [4.350465, 1.51341, 4.081905], [4.365638, 1.520232, 12.389918], [4.37307, 1.545206, 20.532608], [1.463119, 4.262834, 4.170165], [1.466702, 4.255798, 12.342726], [1.542106, 4.343986, 20.70742], [4.325159, 4.290138, 3.956415], [4.330492, 4.291356, 12.199833], [4.413613, 4.28485, 20.387751], [5.699902, 5.616246, 6.172839], [5.725389, 5.588796, 14.416505], [3.069249, 2.990555, 6.10283], [3.053656, 3.00266, 14.350263], [3.202488, 3.077746, 22.588508], [-0.003357, -0.003916, -0.003744], [0.00878, 5.79601, 8.244215], [0.02145, 5.787731, 16.496997], [2.91178, 2.89301, 8.244215], [2.911788, 2.885331, 16.47994], [-0.010234, 5.794395, 4.117316], [0.01317, 5.791015, 12.366322], [0.022895, 5.768342, 20.628127], [2.873216, 2.908801, 4.124592], [2.91617, 2.888015, 12.366322], [2.935963, 2.799694, 20.589147], [2.912758, 5.786406, 2.108298], [2.932672, 5.778754, 10.363112], [2.949097, 5.73838, 18.62165], [0.008104, 2.839939, 2.159082], [0.048426, 2.855352, 10.387111], [0.043541, 2.833399, 18.62322], [2.88702, 0.012544, 6.122781], [2.899668, -0.002725, 14.369533], [5.759761, 2.927723, 6.100266], [5.783913, 2.920677, 14.345534], [5.806472, 2.931302, 22.56379], [1.247976, 1.653113, 24.424931], [1.331047, 1.582358, 32.610261], [1.325261, 1.585311, 40.79829], [4.16569, 1.242861, 24.842222], [4.204869, 1.281568, 33.184719], [4.198688, 1.278931, 41.364082], [4.239679, 1.34306, 0.184682], [1.679266, 4.510718, 24.454719], [1.635541, 4.469488, 32.620249], [1.633604, 4.471648, 40.822326], [4.551219, 4.106368, 24.903373], [4.509363, 4.168697, 33.194706], [4.511965, 4.165052, 41.379694], [4.539807, 4.181728, 0.31795], [0.375879, -0.152023, 26.768636], [0.385951, 0.003919, 34.963374], [0.370746, 0.040627, 43.152587], [2.593046, 2.995843, 26.711664], [2.548683, 2.906918, 34.933951], [2.553665, 2.880999, 43.127711], [1.307414, 1.545452, 29.052969], [1.299093, 1.566488, 37.277076], [1.265054, 1.604186, 45.471582], [4.236982, 1.252712, 28.539528], [4.231271, 1.265696, 36.702619], [4.18443, 1.224197, 44.953745], [1.610423, 4.472114, 29.074498], [1.603587, 4.485358, 37.287063], [1.651662, 4.537306, 45.436346], [4.531766, 4.173797, 28.522143], [4.535765, 4.184568, 36.712606], [4.56824, 4.153037, 44.921545], [5.559043, 5.651659, 22.661658], [5.470283, 5.70135, 30.838058], [5.448907, 5.747137, 39.026308], [5.47532, 5.743055, 47.206204], [3.282779, 2.911318, 30.863084], [3.286175, 2.844136, 39.055731], [3.245248, 2.87194, 47.265276], [0.022852, 5.822001, 24.706735], [0.017205, 5.778528, 32.902484], [0.008262, 5.776461, 41.084291], [2.902942, 2.836031, 24.65422], [2.920205, 2.875528, 32.902484], [2.919677, 2.876624, 41.090322], [2.937007, 2.916495, 0.054107], [0.009293, 5.776189, 28.80392], [0.014429, 5.778528, 36.994841], [0.02117, 5.774993, 45.180358], [2.930461, 2.816937, 28.800214], [2.917429, 2.875528, 36.994841], [2.910154, 2.893836, 45.195337], [2.905691, 5.560864, 26.726531], [2.965694, 5.7173, 34.942298], [2.953222, 5.736825, 43.13941], [5.778276, 2.961017, 26.72183], [5.77494, 2.8143, 34.955027], [5.789799, 2.79669, 43.143694], [2.93163, -0.28955, 22.608795], [2.868072, -0.065724, 30.839978], [2.869164, 0.033756, 39.047384], [2.914378, 0.0725, 47.224657], [0.061958, 2.948235, 30.836876], [0.059918, 2.936756, 39.034655], [0.029792, 2.892626, 47.293055]]}}, "run_times": ["r²SCAN relaxation of a strained layer in the DFT code, 4 runs (20 atoms): 33 to 61 s each on 16 vCPUs (AMD EPYC).", "r²SCAN bands and permittivity of a strained layer in the DFT code, 2 runs (20 atoms): 122 to 166 s each on 16 vCPUs (AMD EPYC).", "r²SCAN, HSE06, dielectric-dependent hybrid and spin–orbit levels of a strained layer in the DFT code, 2 runs (20 atoms): 138 to 162 s each on 16 vCPUs (AMD EPYC).", "r²SCAN relaxation of the superlattice (120 atoms): 269 s on 16 vCPUs (AMD EPYC)."]}